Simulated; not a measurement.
{"property": "XPS core-level shifts at a defect", "host": "wurtzite AlN", "formula": "AlN", "space_group": "P6_3mc", "defect": "C on a site of N next to S on a site of N", "symbol": "C_N–S_N(0)", "charge": 0, "series": ["Core-level shifts of C in wurtzite AlN", "Core-level shifts of S in wurtzite AlN", "Core-level shifts of the host's atoms around a guest on a site of N next to S on a site of N in wurtzite AlN"], "method": "Every value is calculated by DFT, and not measured, in the plane-wave PAW program VASP 6.6.1. The cell has 160 sites, on a lattice from r²SCAN in our DFT code, with one mean-value k-point, a cutoff of 410 eV and the PAW files Al_GW, C, N and S_GW. The start is the lowest state of this charge in an earlier search of many sites, shapes and spins, in r²SCAN and HSE06. Its relaxation is in the meta-GGA r²SCAN, as a closed shell. That state's bonds, charges and core levels are used to choose at most three atoms, within 5.5 Å of the defect. On that structure, r²SCAN, the screened hybrid HSE06 and the GGA PBEsol give each one's binding energy as the difference of two total energies (ΔSCF), without and with a whole core hole. Its electron leaves the cell, the valence electrons relax, and the atoms and the other core electrons are held. The hole has no spin, and there is no spin–orbit coupling. Such an energy holds a constant of the PAW file, so only its shift is given, from a reference in the same supercell. Our own code aligns each cell with the perfect one by its far atoms' core levels, and takes out the potential of a charged defect's images, as Kumagai and Oba's point charges (Phys. Rev. B 89, 195205) in the crystal's calculated static permittivity. Bader charges are from critic2, with the smooth valence density summed in the whole density's basins, so they can differ from all-electron ones. The warm-ups start from neutral atoms' density, which in a charged cell draws a harmless warning from VASP's mixer (BRMIX).", "definitions": "A positive shift is to a higher binding energy. It's that between two peaks of one sample, with one Fermi level, in the limit of few defects. A defect that moves the Fermi level also moves all the peaks together, which isn't counted. A charged defect's own potential is counted, with no screening by free carriers or by a nearby defect of the other sign. The initial-state part is from the Kohn–Sham core level in the ground state, and the screening part is the rest, which is negative where the electrons screen the hole better than at the reference. The final state is the one that an SCF with a closed shell reached, and there are no satellites, widths or intensities. Few atoms lie beside a dilute defect, so a shift doesn't show that its peak could be seen. A small v is a vacancy.", "lab_check": "This method missed its lab check, whose mark was a mean miss of 25%. On 36 shifts of a host's atom with one or two known bonds changed, r²SCAN's mean miss was 0.63 eV, or 56% of the measured shifts' mean size (59% in HSE06 and 52% in PBEsol). Of the 34 that were measured at 0.3 eV or more, it gave 33 the right sign and 1 almost no shift, but it gave the smaller shift of Si–H in silicon the wrong sign. All are lines of O, C, Si, Ge or As, so no metal's line was checked, and none was measured at a lone defect in a bulk crystal. They are of the same bond at a surface, at an interface or in a film, where its strain, screening and charge differ. Our shift was too large in 13 of the 14 where our defect was charged (mostly O–H), and too small in 15 of the 22 where it was neutral. On 6 shifts between two forms of a guest, mostly in heavily doped or implanted samples, r²SCAN's mean miss was 2.55 eV (89%), with every sign right. Most of that miss is from two shifts in SiO₂ between forms of opposite charge, which it made about 2.5 times too large.", "known_error": "In our tests in r²SCAN, a cell about twice as large moved 35 shifts at 16 charged defects by a mean 0.02 eV (1.5% of their mean size) and at most 0.08, and 12 shifts at 6 neutral ones by a mean 0.04 eV (6%) and at most 0.15, at a deep defect in silicon. A cutoff of 600 eV with harder PAW files for the light elements moved 20 shifts by a mean 0.01 eV (0.7%). Like atoms' core levels in the perfect cells differ by up to 0.04 eV, and mostly by under 0.01, so a shift of under 0.1 eV means little. Searching 61 defects again, with three times the random moves, found a lower state at 7 of their 183 stable charges (4%).", "notes": ["In our tests on a few gas molecules, the frozen core of this PAW file for S made S 2p shifts about 6% larger than all-electron ΔSCF's in PySCF.", "In our tests on a few gas molecules, the frozen core of this PAW file for Al put two Al 2p shifts a mean 0.15 eV (12%) off all-electron ΔSCF's in PySCF."], "lines": [{"line": "C 1s", "atom": "C1", "which": "the defect's own C", "neighbours_in_r²SCAN": "4 Al at 1.87 to 1.89 Å", "Bader_charge_in_r²SCAN_e": -2.93, "against": "the line of C_N(-1) in the same crystal", "shift_eV": {"r²SCAN": 0.58, "HSE06": 0.58, "PBEsol": 0.56}, "agreement_between_methods": "The three methods agree on the sign. They span 0.02 eV, or 3% of their mean size.", "parts_in_r²SCAN_eV": {"initial_state": 0.59, "screening": -0.01}, "alignment_and_images_included_in_r²SCAN_eV": 0.48, "reference_sites_in_r²SCAN": [{"neighbours": "4 Al at 1.89 to 1.91 Å", "Bader_charge_e": -2.94}]}, {"line": "S 2p", "atom": "S2", "which": "the defect's own S", "neighbours_in_r²SCAN": "4 Al at 2.20 to 2.23 Å", "Bader_charge_in_r²SCAN_e": -1.69, "against": "the line of S_N(+1) in the same crystal", "shift_eV": {"r²SCAN": -0.62, "HSE06": -0.62, "PBEsol": -0.6}, "agreement_between_methods": "The three methods agree on the sign. They span 0.02 eV, or 3% of their mean size.", "parts_in_r²SCAN_eV": {"initial_state": -0.6, "screening": -0.02}, "alignment_and_images_included_in_r²SCAN_eV": -0.42, "reference_sites_in_r²SCAN": [{"neighbours": "4 Al at 2.21 to 2.26 Å", "Bader_charge_e": -1.68}]}, {"line": "Al 2p", "atom": "Al3", "which": "the Al whose bonds the defect changes most, or one of several such, which is on or near a site of its own, 1.9 Å from the nearest part of the defect", "neighbours_in_r²SCAN": "1 C at 1.87 Å, 2 N at 1.87 Å and 1 S at 2.23 Å", "Bader_charge_in_r²SCAN_e": 2.34, "against": "the line of Al in the perfect crystal", "shift_eV": {"r²SCAN": -0.65, "HSE06": -0.62, "PBEsol": -0.59}, "agreement_between_methods": "The three methods agree on the sign. They span 0.06 eV, or 10% of their mean size.", "parts_in_r²SCAN_eV": {"initial_state": -0.42, "screening": -0.23}, "alignment_and_images_included_in_r²SCAN_eV": 0.06, "reference_sites_in_r²SCAN": [{"neighbours": "4 N at 1.89 to 1.90 Å", "Bader_charge_e": 2.4}]}], "structure_in_r²SCAN": {"shape": "One C lies on a 4-fold site of N, with 4 Al at 1.87 to 1.89 Å. One S lies on a 4-fold site of N, with 4 Al at 2.20 to 2.23 Å. Those two atoms are 3.22 Å apart.", "largest_force_eV_per_Å": 0.02, "triplet_above_the_closed_shell_at_this_structure_and_k_point_eV": 4.95, "nearest_and_most_shifted_atoms": {"columns": "atom, x, y and z (Å from the defect's middle), Bader charge (e), and initial-state shift (eV; Al 2p, C 1s, N 1s and S 2p) from its own site in the perfect crystal, or for one of the defect's own atoms from its reference", "rows": ["C1 -0.786 -0.456 1.329 -2.93 +0.59", "S2 0.786 0.456 -1.329 -1.69 -0.60", "Al3 -1.014 -0.588 -0.526 +2.34 -0.42", "Al4 -2.342 0.467 1.874 +2.37 -0.74", "Al5 -0.769 -2.266 1.873 +2.37 -0.72", "Al6 0.791 0.458 1.844 +2.37 -0.52", "Al7 2.567 -0.577 -0.546 +2.38 +0.28", "Al8 0.787 2.518 -0.545 +2.37 +0.27", "Al9 0.788 0.456 -3.563 +2.38 +0.38", "Al10 -0.768 -0.446 4.256 +2.40 -0.03", "N11 0.816 0.471 3.761 -2.40 -0.24", "N12 -2.353 0.479 3.782 -2.40 -0.28", "N13 -0.766 -2.282 3.783 -2.40 -0.27", "N14 2.376 -0.470 -3.814 -2.39 +0.07", "N15 0.783 2.295 -3.815 -2.39 +0.07", "N16 -0.803 -0.465 -3.817 -2.39 +0.05", "N17 0.787 0.455 -6.191 -2.41 +0.38"]}, "references": {"C_N(-1)": "One C lies on a 4-fold site of N, with 4 Al at 1.89 to 1.91 Å.", "S_N(+1)": "One S lies on a 4-fold site of N, with 4 Al at 2.21 to 2.26 Å."}, "primitive_cell_Å": ["3.1071 0.0000 0.0000", "-1.5536 2.6908 0.0000", "0.0000 0.0000 4.9789"], "supercell_matrix": [[-4, 0, 0], [1, -2, 2], [2, 5, 0]], "nearest_image_Å": 12.4}, "run_times": ["r²SCAN relaxation in VASP, with core levels and a triplet's single point, 3 runs (160 atoms): 326 to 757 s each on 16 vCPUs (AMD EPYC, Intel Xeon).", "r²SCAN relaxation of the perfect cell in VASP, with core levels (160 atoms): 205 s on 16 vCPUs (AMD EPYC).", "r²SCAN single point in VASP, and its Bader charges in critic2, 4 runs (160 atoms): 215 to 312 s each on 16 vCPUs (AMD EPYC, Intel Xeon).", "r²SCAN single points without a core hole and with each, in VASP, from a semilocal warm-up, 5 runs (160 atoms): 252 to 859 s each on 16 vCPUs (AMD EPYC).", "HSE06 single point without a core hole, in VASP, from a semilocal warm-up, 4 runs (160 atoms): 453 to 809 s each on 16 vCPUs (AMD EPYC, Intel Xeon).", "HSE06 single point with a core hole, in VASP, from a semilocal warm-up, 7 runs (160 atoms): 383 to 693 s each on 16 vCPUs (AMD EPYC).", "PBEsol single points without a core hole and with each, in VASP, from a semilocal warm-up, 5 runs (160 atoms): 89 to 249 s each on 16 vCPUs (AMD EPYC, Intel Xeon).", "PBEsol single point without a core hole, in VASP, from a semilocal warm-up (160 atoms): 59 s on 16 vCPUs (Intel Xeon)."]}